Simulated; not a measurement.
{"formula": "Mo2Ga2C", "space_group": "P6_3/mmc", "property": "plasma frequency and Fermi velocity", "method": {"name": "r²SCAN", "program": "The DFT code and BoltzTraP2 26.3.1", "known_error": "In our tests on 28 metals, its plasma frequencies missed the measured ones by 13% in the median and were mostly too high, most of all in the magnets Fe and FeSn, at 1.7 and 2.6 times the measured."}, "notes": ["BoltzTraP2 interpolated the bands from 364 irreducible k-points. The sums over the Fermi surface are at 300 K, without spin–orbit coupling. The plasma frequency is Drude's, unscreened. All electrons are taken to have one mean free path λ, which isn't calculated. Correlations that make electrons heavier are left out."], "values": {"plasma_frequency_eV": 3.57, "rms_fermi_velocity_1e5_m_per_s": 4.5, "resistivity_times_mean_free_path_1e-16_ohm_m2": 18.2, "lowest_plasma_frequency_eV": 1.48, "highest_plasma_frequency_eV": 4.25, "resistivity_times_mean_free_path_along_best_axis_1e-16_ohm_m2": 13.2, "resistivity_times_mean_free_path_along_worst_axis_1e-16_ohm_m2": 76.2}, "structure": {"cell": {"a": 3.048, "c": 17.961}, "sites": [["Mo", "4f", "1/3", "2/3", 0.0652], ["Ga", "4f", "1/3", "2/3", 0.6817], ["C", "2a", 0, 0, 0]], "relaxed_in": "r²SCAN", "starting_structure": "a calculated one from the Materials Cloud three-dimensional crystals database, as copied in the data set Massive Atomic Diversity"}, "ground_state": {"method": "r²SCAN", "program": "dft", "energy_above_hull_meV_per_atom": 22, "magnetic_order": "none"}, "notes_on_the_results": {"notes": ["The plasma frequency is 4.25 eV in the ab plane and 1.48 along c, with a root mean square of 3.57.", "The resistivity times λ is 13.2 × 10⁻¹⁶ Ω m² in the ab plane and 76.2 along c, with a harmonic mean of 18.2."]}, "run_times": {"this_property": ["r²SCAN single point with band energies (10 atoms, 507 k-points, bands at 54 k-points): 8 s on 4 vCPUs (AMD EPYC).", "r²SCAN single point with band energies, 4 runs (10 atoms, 507 k-points): from 4 s (bands at 144 k-points) to 15 s (bands at 364 k-points) on 16 vCPUs, summing to 33 s.", "BoltzTraP2, band interpolation and Boltzmann transport, 3 runs (10 atoms, 5 bands): from 4 s (54 irreducible k-points) to 5 s (144 irreducible k-points) on 4 vCPUs (AMD EPYC), summing to 13 s.", "Together these used 10 vCPU-minutes."]}}